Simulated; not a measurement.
{"formula": "Nb14MoGa", "space_group": "P4/mmm", "property": "relaxed structure and formation energy", "method": {"name": "r²SCAN", "program": "dft", "known_error": "On alloys and other crystals with few anions or none in our tests, it missed measured formation enthalpies by 0.05 eV per atom and volumes by 1.5% on average. Its competing phases and elements may have used any of our builds. Put on one zero, their energies agreed within 0.13 meV per atom in nine of ten, but about one magnetic run in fifty ended in another state."}, "notes": ["A learned potential took the relaxation's first steps, and DFT finished it. No distortion of lower symmetry was looked for, except any that an order of spins or orbitals brings, so the crystal may be unstable against one.", "The hull is built from a list of measured and predicted phases of these elements, in the same method. Most of those were relaxed by a learned potential and then loosely by DFT, which in a few left the potential's cell as it was.", "In our tests the cohesive energies of 22 transition metals missed by 0.4 eV per atom on average, and a compound carries its elements' errors in proportion.", "The states at the Fermi level are averaged over about 0.1 eV.", "A label such as Nb1 counts that element's sites, in the structure's order.", "The formation energy is relative to bcc Nb, bcc Mo and α-Ga.", "Our list of phases has no other structure of this formula, so none was compared."], "values": {"formation_energy_eV_per_atom": -0.05, "energy_above_hull_meV_per_atom": 39, "cohesive_energy_eV_per_atom": 6.21, "band_gap_eV": 0.0, "states_at_fermi_level_per_eV_per_atom": 1.15, "unenhanced_sommerfeld_coefficient_mJ_per_K2_per_mol_of_atoms": 2.71, "density_g_per_cm3": 8.6, "volume_Å3_per_atom": 17.69, "magnetic_order": "none", "dimensions_of_bonding": 3, "is_polar": false, "nearest_neighbours_Å": {"Nb–Mo": 2.81, "Nb–Nb": 2.82, "Nb–Ga": 2.86}, "neighbours": {"Nb1": "12 Nb (8 at 2.82 and 4 at 3.28 Å) and 2 Mo at 3.29 Å", "Nb2": "12 Nb (8 at 2.88 and 4 at 3.28 Å) and 2 Ga at 3.29 Å", "Nb3": "10 Nb (8 at 2.84 and 2 at 3.29 Å), 2 Mo at 3.28 Å and 2 Ga at 3.28 Å", "Nb4": "14 Nb (8 at 2.85, 4 at 3.28 and 2 at 3.29 Å)", "Nb5": "1 Mo at 2.81 Å, 12 Nb (6 at 2.82 to 2.88 and 6 at 3.23 to 3.33 Å) and 1 Ga at 2.86 Å", "Mo": "14 Nb (8 at 2.81, 4 at 3.28 and 2 at 3.29 Å)", "Ga": "14 Nb (8 at 2.86, 4 at 3.28 and 2 at 3.29 Å)"}, "lowest_mixture_of_other_formulas": [{"formula": "Nb", "share_of_atoms": 0.656}, {"formula": "Nb2Mo", "space_group": "I4/mmm", "share_of_atoms": 0.188, "formation_energy_eV_per_atom": -0.1, "structure_is_from": "Alexandria"}, {"formula": "Nb3Ga2", "space_group": "P4/mbm", "share_of_atoms": 0.156, "formation_energy_eV_per_atom": -0.449, "structure_is_from": "the Materials Project"}], "energy_above_that_mixture_meV_per_atom": 39}, "structure": {"cell": {"a": 6.559, "c": 6.581}, "sites": [["Nb", "1a", 0, 0, 0], ["Nb", "1c", 0.5, 0.5, 0], ["Nb", "2e", 0, 0.5, 0.5], ["Nb", "2f", 0, 0.5, 0], ["Nb", "8r", 0.2461, 0.2461, 0.2521], ["Mo", "1b", 0, 0, 0.5], ["Ga", "1d", 0.5, 0.5, 0.5]], "relaxed_in": "r²SCAN", "before_relaxation": {"source": "a calculated one from the Alexandria database", "space_group": "P4/mmm", "cell": {"a": 6.591, "c": 6.627}, "sites": [["Nb", "1a", 0, 0, 0], ["Nb", "1c", 0.5, 0.5, 0], ["Nb", "2e", 0, 0.5, 0.5], ["Nb", "2f", 0, 0.5, 0], ["Nb", "8r", 0.2462, 0.2462, 0.2518], ["Mo", "1b", 0, 0, 0.5], ["Ga", "1d", 0.5, 0.5, 0.5]]}}, "notes_on_the_results": {"notes": ["No lower state came from starting with parallel or opposed spins."]}, "run_times": {"relaxation_and_ground_state": ["The learned potential PET-MAD, first guess at the structure, which DFT may not use (16 atoms): 11 s on 4 vCPUs (Intel Xeon).", "r²SCAN single point, 13 runs (16 atoms): from 11 s (108 k-points, light settings) to 40 s (108 k-points, spin-polarised, light settings) on 4 vCPUs (AMD EPYC), summing to 4.9 min.", "r²SCAN single point (16 atoms, 686 k-points): 17 s on 16 vCPUs (AMD EPYC).", "r²SCAN relaxation, 2 runs (16 atoms, 5 steps): 13 s (128 k-points) and 28 s (686 k-points) on 16 vCPUs (AMD EPYC).", "r²SCAN single point with band energies (16 atoms, 150 k-points, bands at 98 k-points): 15 s on 16 vCPUs (AMD EPYC).", "Together these used 40 vCPU-minutes."]}}